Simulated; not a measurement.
{"formula": "WMoCo6", "space_group": "P-6m2", "property": "magnetic moments under pressure", "method": {"name": "r²SCAN, from cells of slightly less and more volume with the shape and atoms relaxed, at 0 K", "program": "dft", "known_error": "In our tests of r²SCAN on three strongly magnetic metals, the net moment's fall with pressure was within 12% of the measured one in two of them, but three times too small in YFe₂, and in 29 crystals whose d ln m/d ln V was 1 or more, another meta-GGA found no magnetic order in half, and typically differed by a factor of two in the rest."}, "notes": ["The values leave out spin–orbit coupling.", "The remaining notes are on the crystal's structure and ground state.", "r²SCAN puts the magnetic metals Cr, Fe and Co too low in energy beside many of their compounds, so one that has been made can seem unstable, most of all where that element is among its competing phases.", "A non-collinear magnetic order, of which none was calculated, may be lower.", "r²SCAN can give a metal moments that are too large, or that the real one lacks, and can choose the wrong order."], "caution": "The crystal's structure or ground state is in some doubt; see the notes after the results.", "values": {"log_moment_slope_with_log_volume": 2.63, "hydrostatic_bulk_modulus_GPa": 239}, "structure": {"cell": {"a": 5.073, "c": 4.131}, "sites": [["W", "1a", 0, 0, 0], ["Mo", "1d", "1/3", "2/3", 0.5], ["Co", "3j", 0.5037, 0.4963, 0], ["Co", "3k", 0.829, 0.171, 0.5]], "relaxed_in": "r²SCAN", "starting_structure": "a calculated one from the Alexandria database"}, "ground_state": {"method": "r²SCAN", "program": "dft", "energy_above_hull_meV_per_atom": 97, "magnetic_order": "antiferromagnetic"}, "notes_on_the_results": {"notes": ["With 2% less and more volume (steps of 0.02 in ln V), and the shape and atoms relaxed, in the same magnetic order, the pressure changes by +5.02 and −4.54 GPa, which is a bulk modulus of 239 GPa. Each 1% of volume changes a by 0.33% and c by 0.35%.", "The integral of the spin density's size, which is 1.03 μB per atom, changes by −5.29% when squeezed and by +5.22% when stretched, so d ln m/d ln V is 2.63.", "The remaining notes are on the crystal's structure and ground state.", "In its magnetic order, a distortion strains the crystal by up to 0.7% and shifts atoms by up to 0.01 Å, which is averaged out in the structure that is given."]}, "run_times": {"this_property": ["r²SCAN relaxation in a fixed cell, 6 runs (16 atoms, 448 k-points, spin-polarised): from 28 s (2 steps) to 1.8 min (4 steps) on 16 vCPUs, summing to 6.5 min."]}}